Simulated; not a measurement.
{"material": "amorphous Ge₂₁Si₁₉Te₆₀", "family": "selector and phase-change alloys", "design": {"base": "Te", "second": "Si", "second_percent": 19, "third": "Ge", "third_percent": 21, "fourth": null, "fourth_percent": 0}, "nominal_atomic_percent": {"Ge": 21.0, "Si": 19.0, "Te": 60.0}, "method": "One cell of this glass, which learned potentials quenched from the melt and DFT then relaxed. One cell's values scatter about the glass's. The melts were cooled under a load, which was chosen to bring six trial glasses near their measured densities. So fast a quench leaves more disorder than a real glass has, and the composition may really crystallise or unmix. VASP then calculated the cells in r²SCAN+rVV10 at one k-point, without spin. A cell counts as relaxed if no force is over 0.15 eV/Å. A learned potential proposes how the ions follow a strain or a field, and directions in which it slides are pinned. That can leave one cell's modulus a fifth too high. The moduli are Voigt's averages, an upper bound. Neighbours are counted within 0.4 Å of the sum of their covalent radii but not across four-membered rings, and their means are over the atoms. The mean bond length averages each kind of bond's median. The formation energy is from the elements' crystals and molecules, whose runs had their own cutoff and k-meshes, with no correction. The electrons' responses are plain r²SCAN's. The spectrum is of independent electrons on a finer mesh, with the empty bands raised by HSE06's shift. Tauc's line is fitted where α is 100,000 to 400,000 per cm. The index is at 1550 nm, from that spectrum alone. The index leaves out the defects' absorption, below the Tauc gap or under 0.25 eV in r²SCAN. A nearly gapless cell's index can be a fifth from the others'.", "check_against_measurements": {"summary": "Against measurements on chalcogenide films and glasses, this method's mean error, and its root-mean-square error in a change, were: density 3% low and 4% (32 cases, and 1 with no value); Young's modulus 14% low and 20% (32 cases); index 7% high and 11% (18 cases); dielectric constant κ 4% high and 24% (8 cases, and 2 with no value); Tauc gap 22% low and 29% (27 cases). Over amorphous materials of all sorts, they were 1% high and 2% for 50 bond lengths, and 1% high and 13% for 53 coordination numbers. Between like materials the Tauc gap did no better than predicting no change. There were too few cases to judge dielectric constant κ. No formation energy or thermal conductivity was compared.", "properties": {"density": {"bar": "met", "least_change_taken_as_resolved": "10%"}, "Young's modulus": {"bar": "missed, with an error in a change of 20%, against a bar of 13% and 44% for predicting no change", "least_change_taken_as_resolved": "22%"}, "refractive index": {"bar": "missed, with an error in a change of 11%, against a bar of 3.5% and 22% for predicting no change", "least_change_taken_as_resolved": "13%"}, "mean bond length": {"bar": "missed, with an error in a change of 2.7% among films, against a bar of 2% and 22% for predicting no change", "least_change_taken_as_resolved": "4%"}, "mean coordination number": {"bar": "missed, with an error in a change of 13% (15% among films), against a bar of 10% and 69% for predicting no change", "least_change_taken_as_resolved": "17%"}}, "failed": {"Tauc gap, between like materials": "an error in a change of 29%, against a bar of 9% and 24% for predicting no change"}}, "atoms_in_the_cell": {"Ge": 21, "Si": 19, "Te": 60}, "density_g_per_cm3": 4.919, "youngs_modulus_gpa": 24.629, "mean_coordination": 2.84, "mean_bond_length_angstrom": 2.601, "formation_energy_ev_per_atom": 0.032, "static_dielectric_constant": 17.379, "refractive_index": 3.798, "tauc_gap_ev": 0.688, "bulk_modulus_gpa": 19.575, "shear_modulus_gpa": 9.544, "electronic_dielectric_constant": 11.661, "hse06_gap_between_levels_at_gamma_ev": 0.895, "failures": [], "structure_from_the_learned_potential": {"cubic_cell_side_angstrom": 14.908, "positions_angstrom": {"Ge": [[2.715, 5.726, 5.83], [14.135, 12.54, 6.597], [7.928, 9.97, 8.809], [10.115, 3.98, 6.5], [14.302, 9.999, 9.298], [7.259, 3.234, 12.757], [10.942, 5.548, 10.5], [4.273, 1.932, 9.162], [3.43, 2.436, 13.212], [7.023, 11.364, 5.502], [6.512, 13.552, 8.68], [5.186, 14.468, 12.325], [11.615, 12.669, 11.056], [11.554, 8.717, 2.177], [8.748, 10.619, 3.767], [6.612, 3.118, 5.315], [11.421, 2.579, 12.393], [11.034, 12.465, 0.818], [14.578, 13.302, 3.441], [8.083, 8.836, 2.181], [8.482, 6.116, 7.976]], "Si": [[10.598, 2.323, 10.114], [13.122, 4.204, 12.998], [5.088, 8.024, 7.866], [9.638, 1.335, 4.138], [3.509, 12.129, 3.956], [0.031, 5.482, 3.49], [2.865, 12.228, 14.76], [10.72, 8.85, 11.017], [2.555, 3.36, 5.398], [4.969, 6.358, 6.228], [1.421, 6.43, 7.769], [12.161, 0.561, 13.461], [1.183, 5.329, 14.57], [14.368, 5.938, 1.239], [4.743, 5.682, 13.708], [6.572, 6.782, 4.574], [13.331, 13.447, 1.24], [5.329, 10.224, 6.941], [14.858, 13.269, 14.284]], "Te": [[10.875, 7.692, 8.756], [0.893, 11.012, 13.675], [2.089, 14.231, 4.087], [4.398, 4.38, 11.58], [1.347, 13.318, 7.865], [1.118, 11.878, 10.202], [4.884, 0.055, 7.314], [5.687, 1.19, 14.302], [12.039, 3.315, 8.298], [1.971, 7.061, 3.774], [12.356, 11.485, 8.133], [7.423, 14.552, 10.905], [1.982, 14.574, 0.149], [8.512, 3.748, 10.162], [8.693, 12.851, 2.236], [3.381, 4.627, 0.69], [6.737, 7.546, 9.752], [10.86, 9.959, 14.739], [1.438, 7.228, 12.864], [10.474, 14.804, 9.436], [10.277, 13.732, 13.459], [14.684, 10.932, 4.56], [9.603, 2.864, 14.163], [8.512, 12.734, 7.166], [14.047, 8.481, 1.374], [5.418, 11.239, 9.318], [10.751, 13.913, 4.111], [0.452, 3.136, 13.517], [2.993, 0.384, 11.134], [11.398, 3.121, 4.223], [14.4, 7.89, 6.986], [7.097, 5.38, 14.4], [0.706, 3.023, 3.69], [1.909, 2.318, 7.658], [5.79, 13.188, 4.038], [4.046, 8.078, 13.563], [8.523, 1.675, 6.478], [7.863, 1.394, 2.473], [4.432, 2.108, 4.242], [9.797, 6.83, 2.233], [2.923, 10.748, 1.918], [9.867, 7.112, 12.535], [8.345, 7.961, 5.893], [11.306, 10.334, 4.23], [5.954, 4.434, 7.52], [2.844, 8.058, 9.101], [3.085, 10.414, 5.799], [5.647, 8.208, 2.704], [8.062, 9.946, 14.718], [12.99, 9.842, 11.676], [7.346, 4.674, 3.39], [14.028, 14.354, 12.126], [12.747, 0.98, 0.999], [13.672, 6.035, 11.341], [0.642, 4.511, 9.243], [13.378, 14.767, 5.363], [12.236, 4.886, 0.39], [9.184, 10.879, 11.051], [13.131, 6.116, 5.153], [4.964, 12.049, 13.377]]}}, "structure_relaxed_by_dft": {"cubic_cell_side_angstrom": 14.857, "positions_angstrom": {"Ge": [[2.632, 5.849, 6.006], [14.353, 12.634, 6.681], [7.975, 10.195, 8.733], [10.272, 3.744, 6.502], [14.274, 10.127, 9.426], [7.13, 3.263, 12.602], [10.579, 5.461, 9.496], [4.291, 2.003, 9.184], [3.342, 2.56, 13.15], [7.055, 11.321, 5.481], [6.457, 13.569, 8.609], [5.021, 14.553, 12.269], [11.392, 12.604, 11.343], [11.812, 7.889, 3.135], [8.709, 10.436, 3.74], [6.532, 3.093, 5.411], [11.434, 2.515, 12.305], [11.05, 12.227, 0.68], [14.518, 13.214, 3.462], [7.991, 8.741, 2.085], [8.758, 6.777, 8.212]], "Si": [[10.85, 2.047, 9.993], [13.054, 4.229, 12.829], [5.153, 8.056, 7.884], [9.612, 1.179, 4.034], [3.569, 12.024, 3.904], [14.795, 5.509, 3.434], [2.863, 12.16, 14.71], [10.601, 9.005, 10.756], [2.481, 3.476, 5.581], [4.965, 6.331, 6.313], [1.444, 6.602, 8.039], [12.143, 0.578, 13.513], [1.125, 5.331, 14.44], [14.28, 5.93, 1.153], [4.693, 5.776, 13.604], [6.506, 6.543, 4.559], [13.238, 13.33, 1.269], [5.38, 10.224, 6.951], [14.754, 13.149, 14.291]], "Te": [[10.52, 8.893, 8.218], [0.859, 10.896, 13.683], [2.111, 14.091, 4.075], [4.255, 4.481, 11.476], [1.776, 13.049, 7.861], [1.255, 11.798, 10.288], [4.871, 0.186, 7.242], [5.625, 1.312, 14.233], [12.291, 2.577, 8.0], [1.85, 7.1, 3.873], [12.549, 11.741, 8.284], [7.256, 14.62, 10.874], [1.94, 14.486, 0.143], [8.781, 3.457, 9.823], [8.867, 12.705, 2.188], [3.319, 4.681, 0.645], [6.787, 7.716, 9.803], [10.769, 9.722, 14.679], [1.35, 7.182, 12.688], [10.389, 14.493, 9.57], [10.128, 13.839, 13.569], [14.594, 10.906, 4.67], [9.495, 2.757, 13.999], [8.532, 12.72, 7.155], [13.797, 8.438, 1.428], [5.19, 11.381, 9.251], [10.802, 13.712, 4.137], [0.406, 3.138, 13.341], [2.819, 0.532, 11.098], [11.306, 3.009, 4.064], [14.419, 8.255, 7.515], [7.057, 5.425, 14.259], [0.554, 3.101, 3.959], [1.911, 2.308, 7.75], [5.806, 13.16, 4.043], [3.913, 8.152, 13.537], [8.491, 1.528, 6.36], [7.864, 1.196, 2.332], [4.29, 2.336, 4.237], [9.719, 6.796, 1.965], [2.987, 10.649, 1.875], [9.71, 6.866, 11.703], [8.45, 7.714, 5.706], [11.243, 10.151, 4.352], [6.051, 4.449, 7.603], [3.123, 7.903, 9.412], [3.241, 10.182, 5.635], [5.596, 7.981, 2.701], [8.015, 9.83, 14.555], [12.91, 9.669, 11.66], [7.484, 4.478, 3.468], [13.887, 14.207, 12.14], [12.769, 0.949, 1.083], [13.512, 6.087, 11.165], [0.492, 4.603, 9.315], [13.415, 14.775, 5.389], [12.173, 4.827, 0.292], [8.959, 10.919, 11.188], [12.829, 6.205, 4.912], [4.961, 12.141, 13.335]]}}, "run_times": ["melt and quench on a learned NEP in LAMMPS, and an anneal on PET-MAD-S 1.6, 6 runs (100 atoms): 782 to 1,373 s each on 4 vCPUs (AMD EPYC, Intel Xeon).", "r²SCAN+rVV10 relaxation in VASP, 6 runs (100 atoms): 606 to 1,605 s each on 16 vCPUs (AMD EPYC, Intel Xeon).", "r²SCAN response to a field in VASP, with no result: 95 s on 16 vCPUs (AMD EPYC).", "r²SCAN+rVV10 elastic constants in VASP, 6 runs (100 atoms): 900 to 1,460 s each on 16 vCPUs (AMD EPYC).", "HSE06 levels in VASP, 4 runs (100 atoms): 142 to 228 s each on 16 vCPUs (AMD EPYC).", "r²SCAN optical spectrum in VASP, 4 runs (100 atoms): 559 to 909 s each on 16 vCPUs (AMD EPYC).", "r²SCAN response to a field in VASP, 3 runs (100 atoms): 1,822 to 5,037 s each on 16 vCPUs (AMD EPYC, Intel Xeon).", "r²SCAN+rVV10 force constants in VASP, 3 runs (100 atoms): 587 to 837 s each on 16 vCPUs (AMD EPYC, Intel Xeon)."]}